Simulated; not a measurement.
{"material": "amorphous SiO₂/largely crystalline HfO₂ with an oxide layer of 50% P and 50% U", "family": "dipole layers between amorphous silica and largely crystalline hafnia", "design": {"dopant": "U", "codopant": "P", "share": 50}, "added_cations_1e14_per_cm2": {"P": 3.63, "U": 3.63}, "method": "Learned potentials made this structure. NEP89 quenched the two films, and PET-MAD relaxed them, and then, with every mass set to 25 u, melted the middle of the stack at 5000 K, held it at 3200 K for 4.5 ps, cooled it to 1400 K in 9 ps and then to 100 K, and relaxed it. r²SCAN at 500 eV (PAW, Γ point, dipole correction) then relaxed it for up to 12 steps, towards 0.12 eV/Å. Atoms tagged 0 stayed where the potentials put them, and those tagged 2 moved as one body. The undoped stacks' and crystalline oxides' values were calculated beforehand in the DFT code, with the same PAW files. A threshold shift is the vacuum step of a blank, which is the same stack with a layer of HfO₂, less this stack's. In trials with P alone, no chain of bonds joined the silica to the hafnia in 3 of 16 cells. The shift of such a cell is that of two separate faces with the oxide between them, and not of a bonded gate stack.", "check_against_measurements": "This method missed its check: for six elements, differences between mean shifts were 0.32 V off, where 0.25 was allowed and predicting no change gives 0.44. That supports a large change's direction, and not its size. The other quantities are unchecked. No measured shift was compared for P. No measured shift was compared for U.", "limits": "There is no silicon channel, gate metal or fixed charge, and the layer was put at the interface by hand. The potentials have no explicit long-range electrostatics. PET-MAD's energies favour large dipoles more than r²SCAN's do, so it probably exaggerates differences between layers. The slab's free faces can set its gap. The melt's height is fixed by an assumed volume for each oxide, which the added thickness mostly repeats.", "note": "This is one small glass. Its step scatters from glass to glass by 0.6 to 1.2 V, depending on the layer, so only the mean of many is a prediction. A state's shares are as the DFT code divides it among the atoms, and another division would give other shares.", "zero_of_the_shifts": "The blank only adds HfO₂ to HfO₂, which should shift nothing, yet its vacuum step lies 0.26 ± 0.05 V from that of the stack with no layer, for an unknown cause. So the zero of these shifts is unsure by about that much, and those from the blank were mostly more negative than the measured ones.", "threshold_shift_of_all_cells_V": {"mean": -0.467, "standard_error": 0.073, "cells": 119, "mean_from_the_stack_with_no_layer": -0.19}, "r2SCAN": {"vacuum_step_hafnia_less_silica_eV": -2.293, "slab_gap_eV": 1.518, "highest_filled_state_shares": {"Si": 0.01, "O": 0.94, "Hf": 0.0, "U": 0.01, "P": 0.04}, "lowest_empty_state_shares": {"Si": 0.0, "O": 0.1, "Hf": 0.0, "U": 0.9, "P": 0.0}, "threshold_shift_V": 0.901, "largest_force_left_eV_per_angstrom": 0.555, "dopants": {"P": {"effective_coordination_number": 3.82, "oxygen_bond_angstrom": 1.537, "share_of_its_oxygens_on_Si": 0.2, "share_of_its_oxygens_on_Hf": 0.27}, "U": {"effective_coordination_number": 3.27, "oxygen_bond_angstrom": 1.909, "share_of_its_oxygens_on_Si": 0.2, "share_of_its_oxygens_on_Hf": 0.27}}, "Si_O_Si_bridges": 45, "oxygens_on_one_Si": 6, "O_O_bonds": 0}, "structure_from_the_learned_potentials": {"cell_angstrom": [10.5, 10.5, 31.0], "elements": "Si O O O O O O O O O Si Si O Si O O O O O Si O O Si Si Si O O Si O O O O O Si Si Si Si O O O Si O Si O O Si O Si O O O O O O O Si Si O O Si O Si Si O O Si O O O O O Si Hf Hf O Hf Hf O O O Hf O Hf O O O O O O O O O O O Hf Hf O O O O O O O O O O O Hf O O O Hf O Hf Hf O Hf O O Hf O Hf Hf O O Hf O O Hf O O Hf Hf O Hf O O O Hf O Hf O O Hf O O O U P O O O O O P O O P O O O O U O O P U O O U O O O O", "tags": "010010000000111110100001100110100011110101010110101010110010011000011110111212122212222222211122112221121221121212111212122211122111212111121221111111111111111111111111111111", "positions_angstrom": [[1.001, 0.464, 6.457], [0.078, 1.146, 10.284], [0.733, 9.462, 5.83], [10.414, 1.648, 6.115], [7.623, 1.107, 14.482], [9.079, 9.995, 8.794], [3.467, 5.588, 7.669], [7.79, 6.24, 5.469], [2.524, 7.428, 5.844], [0.857, 7.606, 7.782], [3.625, 1.691, 6.92], [9.263, 5.832, 6.051], [9.248, 1.111, 12.529], [6.656, 0.178, 13.539], [5.238, 4.825, 11.294], [3.807, 2.729, 12.025], [7.047, 6.795, 11.875], [1.061, 4.887, 8.018], [7.075, 8.753, 16.06], [0.24, 6.236, 8.411], [2.949, 3.075, 7.407], [9.174, 3.035, 8.148], [0.988, 7.881, 6.179], [6.457, 5.752, 10.748], [1.73, 6.034, 13.0], [4.939, 6.402, 5.52], [7.831, 2.153, 6.091], [9.137, 1.554, 14.1], [0.618, 9.091, 10.206], [4.55, 7.909, 7.601], [5.308, 2.25, 10.041], [6.599, 3.22, 8.148], [0.977, 0.293, 8.062], [2.572, 4.368, 8.281], [4.85, 1.616, 11.494], [0.081, 10.344, 9.332], [0.208, 7.754, 11.034], [7.389, 9.108, 10.618], [10.41, 6.859, 5.459], [7.357, 9.279, 13.096], [3.802, 6.824, 6.636], [6.845, 7.039, 18.365], [9.294, 2.764, 6.525], [7.542, 4.813, 9.914], [5.089, 1.95, 6.253], [7.768, 8.239, 11.92], [2.994, 4.154, 9.83], [7.906, 3.385, 9.125], [0.388, 5.126, 13.349], [3.947, 0.714, 8.154], [2.779, 5.109, 12.223], [9.305, 6.053, 7.676], [8.224, 2.356, 10.365], [6.349, 5.993, 7.631], [1.345, 7.299, 12.068], [3.732, 4.215, 11.301], [7.565, 9.588, 9.124], [6.233, 4.165, 5.694], [9.37, 8.013, 11.893], [6.339, 5.727, 6.024], [6.504, 0.295, 8.899], [5.031, 0.789, 9.337], [9.561, 1.977, 11.193], [2.498, 0.951, 6.009], [7.126, 8.416, 8.105], [6.422, 2.822, 6.561], [9.533, 4.225, 5.799], [0.046, 6.506, 9.981], [5.686, 6.888, 9.836], [2.319, 6.573, 14.376], [4.366, 0.202, 10.74], [5.906, 7.376, 8.336], [1.747, 2.542, 21.43], [8.649, 2.663, 21.383], [9.039, 6.547, 19.591], [8.754, 6.91, 25.112], [5.346, 7.586, 21.475], [1.75, 8.165, 23.528], [5.231, 9.04, 20.216], [1.753, 0.19, 23.723], [3.503, 9.577, 24.012], [5.252, 8.165, 23.53], [7.237, 5.383, 19.835], [0.006, 5.761, 25.536], [3.502, 2.954, 25.483], [8.753, 5.438, 23.726], [0.003, 8.2, 25.485], [5.251, 2.914, 23.527], [6.999, 2.953, 25.482], [7.002, 8.203, 25.488], [3.504, 0.514, 25.536], [8.449, 4.802, 12.638], [5.259, 1.038, 20.053], [1.673, 6.37, 19.966], [3.503, 4.325, 24.012], [0.003, 9.575, 24.014], [1.68, 3.892, 19.939], [4.081, 3.655, 17.233], [0.003, 2.952, 25.481], [7.002, 0.513, 25.541], [1.753, 2.915, 23.527], [7.188, 9.253, 21.878], [10.473, 6.71, 21.76], [3.504, 5.763, 25.539], [3.462, 6.728, 21.69], [8.752, 8.165, 23.53], [5.255, 0.189, 23.722], [10.372, 0.174, 20.136], [2.973, 3.785, 15.137], [5.252, 5.439, 23.723], [4.956, 6.022, 15.517], [7.002, 9.576, 24.016], [3.518, 1.52, 21.778], [1.754, 6.91, 25.11], [5.254, 2.574, 21.441], [4.144, 1.532, 15.786], [6.957, 10.454, 20.23], [8.752, 0.189, 23.727], [2.076, 8.867, 19.678], [5.253, 1.66, 25.11], [7.224, 6.717, 21.458], [8.753, 1.661, 25.112], [5.252, 6.91, 25.112], [7.001, 5.764, 25.536], [5.264, 5.935, 20.181], [3.582, 10.475, 20.361], [6.982, 1.492, 21.745], [0.003, 0.513, 25.537], [1.754, 1.662, 25.11], [1.935, 10.146, 14.932], [0.088, 9.295, 21.707], [1.745, 7.81, 21.468], [7.001, 4.326, 24.012], [10.422, 1.564, 21.619], [0.004, 4.326, 24.011], [3.287, 9.29, 21.942], [6.901, 4.033, 21.591], [4.639, 3.422, 19.559], [8.851, 7.906, 21.368], [1.756, 5.44, 23.72], [0.04, 5.213, 20.307], [3.499, 8.204, 25.482], [8.752, 2.914, 23.528], [3.366, 5.254, 20.226], [6.085, 1.206, 12.429], [10.325, 3.333, 11.732], [1.795, 5.595, 16.999], [1.032, 0.024, 16.402], [2.806, 8.521, 18.302], [9.671, 8.758, 16.802], [3.588, 9.901, 18.215], [1.804, 8.475, 17.169], [3.527, 4.055, 21.85], [8.808, 9.167, 19.75], [5.345, 3.256, 18.146], [1.974, 2.109, 16.782], [5.848, 1.928, 17.71], [9.727, 4.182, 12.945], [5.416, 10.264, 14.465], [4.436, 8.623, 16.186], [6.759, 9.942, 18.194], [0.175, 0.333, 18.051], [3.31, 5.952, 16.138], [8.637, 1.197, 19.897], [10.475, 4.038, 21.923], [3.226, 2.676, 16.122], [5.43, 10.136, 16.509], [1.784, 0.961, 20.064], [10.051, 0.854, 15.193], [8.156, 8.155, 17.643], [6.407, 4.347, 18.165], [9.592, 3.138, 14.135], [8.851, 4.025, 19.863], [3.615, 7.242, 18.387]]}, "structure_after_r2SCAN": {"cell_angstrom": [10.5, 10.5, 31.0], "elements": "Si O O O O O O O O O Si Si O Si O O O O O Si O O Si Si Si O O Si O O O O O Si Si Si Si O O O Si O Si O O Si O Si O O O O O O O Si Si O O Si O Si Si O O Si O O O O O Si Hf Hf O Hf Hf O O O Hf O Hf O O O O O O O O O O O Hf Hf O O O O O O O O O O O Hf O O O Hf O Hf Hf O Hf O O Hf O Hf Hf O O Hf O O Hf O O Hf Hf O Hf O O O Hf O Hf O O Hf O O O U P O O O O O P O O P O O O O U O O P U O O U O O O O", "tags": "010010000000111110100001100110100011110101010110101010110010011000011110111212122212222222211122112221121221121212111212122211122111212111121221111111111111111111111111111111", "positions_angstrom": [[1.001, 0.464, 6.457], [0.097, 1.17, 10.254], [0.733, 9.462, 5.83], [10.414, 1.648, 6.115], [7.601, 1.21, 14.315], [9.079, 9.995, 8.794], [3.467, 5.588, 7.669], [7.79, 6.24, 5.469], [2.524, 7.428, 5.844], [0.857, 7.606, 7.782], [3.625, 1.691, 6.92], [9.263, 5.832, 6.051], [9.369, 1.061, 12.522], [6.614, 0.075, 13.743], [5.194, 4.812, 11.305], [3.725, 2.673, 12.016], [7.046, 6.77, 11.878], [1.061, 4.887, 8.018], [6.309, 7.727, 16.465], [0.24, 6.236, 8.411], [2.949, 3.075, 7.407], [9.174, 3.035, 8.148], [0.988, 7.881, 6.179], [6.428, 5.731, 10.756], [1.681, 5.975, 12.981], [4.939, 6.402, 5.52], [7.831, 2.153, 6.091], [9.163, 1.492, 14.086], [0.608, 9.101, 10.234], [4.55, 7.909, 7.601], [5.378, 2.134, 10.209], [6.599, 3.22, 8.148], [0.977, 0.293, 8.062], [2.572, 4.368, 8.281], [4.718, 1.471, 11.575], [0.084, 10.345, 9.331], [0.21, 7.754, 11.052], [7.384, 9.115, 10.633], [10.41, 6.859, 5.459], [7.321, 9.234, 13.138], [3.802, 6.824, 6.636], [6.638, 6.112, 18.739], [9.294, 2.764, 6.525], [7.529, 4.796, 9.94], [5.089, 1.95, 6.253], [7.751, 8.224, 11.925], [3.009, 4.099, 9.809], [7.906, 3.385, 9.125], [0.287, 5.141, 13.323], [3.947, 0.714, 8.154], [2.688, 5.037, 12.167], [9.305, 6.053, 7.676], [8.22, 2.329, 10.36], [6.349, 5.993, 7.631], [1.334, 7.304, 12.122], [3.704, 4.157, 11.288], [7.565, 9.588, 9.124], [6.233, 4.165, 5.694], [9.354, 7.993, 11.901], [6.339, 5.727, 6.024], [6.504, 0.295, 8.899], [5.023, 0.758, 9.362], [9.568, 1.962, 11.18], [2.498, 0.951, 6.009], [7.126, 8.416, 8.105], [6.422, 2.822, 6.561], [9.533, 4.225, 5.799], [0.064, 6.512, 9.991], [5.684, 6.876, 9.836], [2.319, 6.285, 14.414], [4.269, 0.128, 10.696], [5.906, 7.376, 8.336], [1.412, 1.447, 21.787], [8.314, 1.603, 21.739], [8.729, 5.469, 20.051], [8.427, 5.809, 25.469], [4.997, 6.561, 21.808], [1.424, 7.064, 23.885], [4.914, 8.0, 20.518], [1.427, -0.911, 24.08], [3.176, 8.476, 24.368], [4.926, 7.064, 23.887], [6.923, 4.365, 20.202], [-0.32, 4.66, 25.893], [3.176, 1.853, 25.84], [8.427, 4.337, 24.083], [-0.324, 7.099, 25.842], [4.925, 1.813, 23.883], [6.672, 1.852, 25.839], [6.676, 7.102, 25.844], [3.178, -0.588, 25.893], [8.314, 4.636, 12.826], [4.941, 0.014, 20.382], [1.388, 5.313, 20.279], [3.177, 3.224, 24.368], [-0.324, 8.474, 24.371], [1.369, 2.818, 20.325], [3.746, 2.795, 17.568], [-0.323, 1.851, 25.838], [6.676, -0.588, 25.898], [1.427, 1.814, 23.884], [6.861, 8.18, 22.215], [10.19, 5.645, 22.134], [3.177, 4.662, 25.896], [3.133, 5.644, 22.076], [8.426, 7.064, 23.887], [4.928, -0.912, 24.079], [10.027, -0.851, 20.432], [2.624, 2.964, 15.446], [4.925, 4.338, 24.08], [4.588, 5.228, 15.849], [6.676, 8.474, 24.373], [3.194, 0.434, 22.123], [1.428, 5.809, 25.467], [4.929, 1.508, 21.797], [3.695, 0.684, 16.06], [6.622, 9.418, 20.587], [8.426, -0.912, 24.084], [1.814, 7.833, 19.984], [4.927, 0.559, 25.467], [6.864, 5.667, 21.816], [8.426, 0.56, 25.468], [4.926, 5.809, 25.469], [6.675, 4.663, 25.893], [4.898, 4.969, 20.445], [3.271, 9.424, 20.7], [6.644, 0.422, 22.123], [-0.323, -0.588, 25.894], [1.428, 0.561, 25.467], [1.26, 9.405, 15.208], [-0.24, 8.224, 22.003], [1.438, 6.755, 21.793], [6.675, 3.225, 24.368], [10.08, 0.476, 21.951], [-0.322, 3.225, 24.368], [3.0, 8.196, 22.275], [6.542, 2.973, 21.926], [4.293, 2.409, 19.902], [8.535, 6.838, 21.698], [1.429, 4.339, 24.077], [-0.272, 4.157, 20.693], [3.172, 7.103, 25.839], [8.426, 1.813, 23.885], [3.054, 4.165, 20.645], [5.597, 0.892, 12.786], [10.256, 3.36, 11.723], [1.171, 5.062, 16.7], [0.404, -0.565, 16.647], [2.358, 7.721, 18.495], [8.94, 8.35, 16.903], [3.286, 8.998, 18.514], [1.193, 7.95, 17.565], [3.221, 2.961, 22.227], [8.478, 8.118, 20.035], [4.975, 2.318, 18.479], [1.616, 1.357, 17.175], [5.427, 0.974, 18.017], [9.672, 4.122, 12.99], [5.854, 10.04, 15.078], [3.781, 8.268, 16.073], [6.485, 9.06, 18.489], [-0.315, -0.28, 18.361], [2.855, 5.222, 16.166], [8.278, 0.16, 20.269], [10.153, 2.942, 22.283], [2.852, 1.875, 16.451], [4.981, 9.404, 16.812], [1.45, -0.114, 20.408], [9.874, 0.703, 15.285], [7.704, 7.354, 17.864], [6.09, 3.346, 18.529], [9.716, 3.042, 14.166], [8.521, 2.98, 20.248], [3.11, 6.442, 18.26]]}, "run_times": ["melt and quench of 2 cells with the learned potential PET-MAD, 64 runs (174 atoms): 2,369 to 5,615 s each on 4 vCPUs (AMD EPYC, Intel Xeon).", "r²SCAN relaxation, 128 runs (174 atoms): 483 to 8,116 s each on 16 vCPUs (AMD EPYC, Intel Xeon).", "HSE06 single point, 4 runs (174 atoms): 619 to 844 s each on 16 vCPUs (AMD EPYC)."]}